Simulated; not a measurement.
{"step": "SiCl3* → SiCl2* + Cl*", "face": "δ-Ni₂Si(100)", "about": "Part of a network of reactions for the thermal atomic layer deposition of Ni2Si on itself. The slab was cut from the crystal at rev-vdW-DF2's lattice (a = 5.016, b = 3.715, c = 7.040 Å), and is 6.9 Å thick, with its lowest 44% of atoms held and Ni outermost. In rev-vdW-DF2 it had the lowest surface energy, by only 1 to 3%, of 57 endings of 9 low-index faces that aren't polar, each in its smallest cell, at chemical potentials midway between those of the film's equilibria with its two neighbouring solids. In rev-vdW-DF2's tests of this slab with Cl, CO and an adatom, a finer k-mesh than the energies' moved an energy of adsorption by up to 0.007 eV (0.5%), a wider cell (where the site was the same) by 0.009 eV (0.7%), and more held layers by 0.07 eV (5.0%), where the percentages are of those energies' mean size. The film is taken to be this form of the crystal, though it may grow in another, or be amorphous.", "method": "Plane-wave PAW DFT in our DFT code. rev-vdW-DF2 made the structures and vibrations, from starts that learned potentials proposed, and r²SCAN+rVV10, optB88-vdW and RPBE are single points on those structures. optB88-vdW is close kin to rev-vdW-DF2, so their agreement shows little, and RPBE has no dispersion, so it binds large fragments too weakly. A star marks what is adsorbed. Each fragment is alone in its cell on a clean face, where a film that grows is crowded and rough. Energies are electronic, with no zero-point energy unless they say so. The slab is Ni48Si24, with its lowest 32 atoms held, in a cell of 1.05 nm² by 22.5 Å, with a dipole correction. Its k-mesh is 2×2 shifted for structures and 3×3 for energies, which are extrapolated from a Gaussian smearing of 0.2 eV. Each energy had a search for lower electronic states. rev-vdW-DF2's also tested for a magnet, and the other methods have spin only where it found one. Wavenumbers are with the slab held still, so by the reduced mass the stretch of a bond to one of its atoms is too low, by up to about half where that atom is much the lighter. Reactants and products are each at their lowest found, and apart, from runs that aren't among those timed here. Atoms count as bonded within 1.22 times the sum of their covalent radii plus 0.1 Å, and hollows of different stacking aren't told apart.", "search": "The learned potential PET-MAD began 18 scans and 40 guesses with the bonds half made, and refined the lowest, which it also tried at 24 other places. Another learned potential climbed from 32 copies of the lowest tops. DFT tried 2 of the lowest paths, and a lower one may exist. Moves between sites and conformers are taken to be faster than the step. One calculator jumped between all these structures, which is the likely cause of any warning on its trajectory's energy.", "known_errors": ["Against 15 barriers of small molecules on Ru, Rh, Ir and NiAl, derived from measurements (three are those of functionals that match molecular beams, one of them RPBE), the mean absolute error was 0.41 eV (46% of the mean size) in rev-vdW-DF2, 0.50 (55%) in r²SCAN+rVV10, 0.35 (39%) in optB88-vdW and 0.16 (18%) in RPBE. On average rev-vdW-DF2 put the 7 from the gas 0.56 eV (77%) too low, the 5 splittings on the surface 0.29 eV (31%) too low and the 3 recombinations 0.28 eV (22%) too high. In rev-vdW-DF2, 29 differences between them of over 0.2 eV (0.87 on average) were 58% off, and 86% had the right sign. So rev-vdW-DF2 missed our pass mark (0.2 eV and 25%, with differences under 50% off and 85% right in sign). RPBE met it. Trends between faces are barely tested. No measured case had a halogen, a precursor or a large ligand, or was on Mo or a silicide.", "A random 162 steps were searched again on PET-MAD alone, about three times as hard and from another seed. In rev-vdW-DF2 its top was over 0.1 eV lower (about 14% of a typical barrier) in 24, and that much higher in 11. Only 10 of the lower ones were converged saddles that lead to the products, and those were at most 0.5 eV lower.", "As a test of the program alone, VASP made r²SCAN+rVV10 single points on the same structures for 1099 steps of smaller fragments without spin. Its barriers differed from our DFT code's by a mean 0.004 eV (0.6% of their mean size), and by at most 0.03."], "outcome": "The top is a saddle that was converged on DFT's forces, with a negative curvature along its mode. DFT relaxations from its two sides gave the structures before and after it. Those could stop at 0.05 eV/Å, so either may be a shelf and no true minimum.", "top_above_the_reactants_eV": {"rev-vdW-DF2": 0.22, "r²SCAN+rVV10": 0.11, "optB88-vdW": 0.37, "RPBE": 0.39, "range": "0.28 eV, 103% of their mean size (0.26 eV without RPBE)"}, "reaction_energy_eV": {"rev-vdW-DF2": -0.22, "r²SCAN+rVV10": -0.31, "optB88-vdW": -0.08, "RPBE": -0.03, "range": "0.28 eV, 175% of their mean size (0.23 eV without RPBE)", "signs": "too near zero to tell"}, "rates": {"about": "By transition-state theory, at kT/h over the highest in free energy of the top and the two sides, with no tunnelling, diffusion or count of equivalent paths. Where two fragments meet, a constant is per site, and is to be multiplied by both coverages. The adsorbate's atoms vibrate harmonically on a rigid slab, with imaginary modes and those under 50 cm⁻¹ raised to that, which understates the entropy of what is loosely bound.", "°C": [200, 300, 400], "forward": {"rev-vdW-DF2_zero_point_change_to_the_top_eV": -0.02, "rev-vdW-DF2_prefactor_over_the_top_at_300_°C_per_s": "2.6e+12", "log10_rate_constant_per_s": {"rev-vdW-DF2": [10.3, 10.7, 10.9], "r²SCAN+rVV10": [11.4, 11.6, 11.7], "optB88-vdW": [8.7, 9.3, 9.8], "RPBE": [8.4, 9.1, 9.6], "range": [3.0, 2.5, 2.1], "range_without_RPBE": [2.7, 2.3, 1.9]}}, "backward": {"rev-vdW-DF2_zero_point_change_to_the_top_eV": 0.0, "rev-vdW-DF2_prefactor_over_the_top_at_300_°C_per_s": "3.0e+12", "log10_rate_constant_per_s": {"rev-vdW-DF2": [7.9, 8.7, 9.2], "r²SCAN+rVV10": [7.9, 8.7, 9.3], "optB88-vdW": [7.8, 8.6, 9.2], "RPBE": [8.0, 8.8, 9.3], "range": [0.2, 0.2, 0.1], "range_without_RPBE": [0.1, 0.1, 0.1]}}}, "in_rev-vdW-DF2": {"apart": {"SiCl3*": "Si to 2 Ni; Cl to 1 Ni", "Cl*": "Cl to 2 Ni", "SiCl2*": "Si to 3 Ni; Cl to 1 Ni"}, "along_the_path": {"before": {"eV_against_the_top_on_the_structures_mesh": -0.21, "parting_Si2–Cl3_Å": 2.22, "bonded": "Cl to 1 Ni (×2); Si to 3 Ni"}, "top": {"eV_against_the_top_on_the_structures_mesh": 0.0, "parting_Si2–Cl3_Å": 2.92, "bonded": "Cl to 1 Ni (×2); Si to 3 Ni"}, "after": {"eV_against_the_top_on_the_structures_mesh": -0.28, "parting_Si2–Cl3_Å": 3.37, "bonded": "Cl to 1 Ni; Si to 3 Ni and 1 Si; Cl to 2 Ni"}}, "at_the_top": {"bonds_to_the_slab_Å": {"Cl1–Ni(s)": [2.33], "Si2–Ni(s)": [2.21, 2.29, 2.47], "Cl3–Ni(s)": [2.19]}, "own_bonds_Å": {"Cl1–Si2": 2.18, "Si2–Cl4": 2.06}, "bader_charge_e": -0.25, "bader_charges_e": {"Cl1": -0.62, "Si2": 1.57, "Cl3": -0.49, "Cl4": -0.72}, "work_function_eV": {"clean": 4.95, "with_it": 5.41}, "d_band_centre_of_the_bonded_atoms_when_clean_eV": -1.52, "largest_move_of_a_slab_atom_Å": 0.42, "wavenumbers_cm-1": "68i 38 52 78 113 136 162 218 236 279 405 529", "structure_Å": "Cl1 0.00 0.00 2.29; Si2 0.07 -1.86 1.15; Cl3 2.82 -2.11 2.08; Cl4 -0.94 -3.13 2.43; Ni(s) -0.68 0.02 0.07; Ni(s) -0.03 -1.97 -1.32; Ni(s) 1.92 -2.46 0.12"}}, "run_times": ["a search for a fragment's poses with the learned potential PET-MAD (76 atoms): 375 s on 16 vCPUs (Intel Xeon).", "a search for a step's saddles with the learned potential PET-MAD (76 atoms): 370 s on 16 vCPUs (AMD EPYC).", "rev-vdW-DF2 search for a saddle and its ends in our DFT code, with the learned potential PET-MAD choosing the steps (76 atoms): 487 s on 16 vCPUs (AMD EPYC).", "rev-vdW-DF2 relaxation of a slab in our DFT code (72 atoms): 23 s on 16 vCPUs (AMD EPYC).", "rev-vdW-DF2 single point on a slab in our DFT code, with a search for lower electronic states, 3 runs (72 to 76 atoms): 21 to 426 s each on 16 vCPUs (AMD EPYC).", "r²SCAN+rVV10 single point on a slab in our DFT code, with a search for lower electronic states, 2 runs (72 to 76 atoms): 89 to 167 s each on 16 vCPUs (AMD EPYC).", "optB88-vdW single point on a slab in our DFT code, with a search for lower electronic states, 2 runs (72 to 76 atoms): 32 to 47 s each on 16 vCPUs (AMD EPYC).", "RPBE single point on a slab in our DFT code, with a search for lower electronic states, 2 runs (72 to 76 atoms): 23 to 26 s each on 16 vCPUs (AMD EPYC).", "searches for saddles and their ends with a learned potential, and not DFT (76 atoms): 18 s on one shared H100.", "rev-vdW-DF2 force constants of an adsorbate by finite differences in our DFT code (76 atoms): 282 s on 16 vCPUs (AMD EPYC)."]}